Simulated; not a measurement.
{"fragment": "EtCpH", "formula": "C7H10", "covered_by": "Si*, 15 in the cell, or 13.0 a nm²", "abbreviations": {"EtCpH": "1-ethylcyclopentadiene, C7H10"}, "face": "NiSi₂(111)", "about": "Part of a network of reactions for the thermal atomic layer deposition of NiSi2 on itself. The slab was cut from the crystal at rev-vdW-DF2's lattice (a = 5.437 Å), and is 10.9 Å thick, with its lowest 50% of atoms held and Si outermost. In rev-vdW-DF2 it had the lowest surface energy of 18 endings of 9 low-index faces that aren't polar, each in its smallest cell, at chemical potentials midway between those of the film's equilibria with its two neighbouring solids. In rev-vdW-DF2's tests of this slab with Cl, CO and an adatom, a finer k-mesh than the energies' moved an energy of adsorption by up to 0.02 eV (2.5%), a wider cell (where the site was the same) by 0.009 eV (1.1%), and more held layers by 0.01 eV (1.2%), where the percentages are of those energies' mean size.", "method": "Plane-wave PAW DFT in our DFT code. rev-vdW-DF2 made the structures and vibrations, from starts that learned potentials proposed, and r²SCAN+rVV10, optB88-vdW and RPBE are single points on those structures. optB88-vdW is close kin to rev-vdW-DF2, so their agreement shows little. RPBE has no dispersion, so it binds large fragments too weakly, to the slab and to each other. A star marks what is adsorbed. Energies are electronic, with no zero-point energy unless they say so. PET-MAD ran with D3 dispersion. The slab is Ni36Si72, with its lowest 54 atoms held, in a cell of 1.15 nm² by 32.5 Å, with a dipole correction. Its k-mesh is 2×2 shifted for structures and 3×3 shifted for energies, which are extrapolated from a Gaussian smearing of 0.2 eV. Each energy had a search for lower electronic states. rev-vdW-DF2's also tested for a magnet, and the other methods have spin only where it found one. In a bond or a structure the slab's atoms are marked (s) and the layer's (l), and z is from the slab's highest atom under the layer alone. Atoms count as bonded within 1.22 times the sum of their covalent radii plus 0.1 Å, and hollows of different stacking aren't told apart. Wavenumbers are with the slab held still, so by the reduced mass the stretch of a bond to one of its atoms is too low, by up to about half where that atom is much the lighter. The layer is held still too, so the stretch of a heavy atom's bond to one of its light atoms can be several times too low. The layer serves as the surface. Its atoms stay near their places in the lowest arrangement found in which all touch the slab, and none of the slab's moves by over about 1.8 Å. Each energy is taken against that layer alone. Whatever the equation names is added to the whole layer. Whether such a layer would form, or last at a process's temperature, isn't tested here.", "the_layer_alone_in_rev-vdW-DF2": {"copies_by_their_bonds": {"Si to 1 Si": 7, "Si to 1 Ni and 3 Si": 5, "Si to 1 Ni and 2 Si": 3}, "contacts_of_bonding_length_between_copies": {"Si–Si": 20}}, "known_errors": ["Against 9 binding energies of H, O and small molecules on Ru, Rh and Ir, derived from measurements, the mean absolute error was 0.33 eV (29% of the mean size) in rev-vdW-DF2, 0.49 (43%) in r²SCAN+rVV10, 0.33 (29%) in optB88-vdW and 0.29 (25%) in RPBE. In rev-vdW-DF2, all of them were too strong. RPBE's error is mostly that of NH₃ and two alkanes, which it binds too weakly or not at all. In rev-vdW-DF2, 7 differences between them of over 0.2 eV (0.61 on average) were 25% off, and 100% had the right sign. So rev-vdW-DF2 missed our pass mark (0.2 eV and 25%, with differences under 50% off and 85% right in sign). Trends between faces are barely tested. No measured case had a halogen, a precursor or a large ligand, or was on Mo or a compound.", "That check is of clean faces. Among spectators only two values were checked, water's binding among O on Ru and CO's barrier to burning among O on Rh (with 0.44 of a layer, against the measured 0.5), and the mean absolute error was 0.18 eV (20% of the mean size) in rev-vdW-DF2, 0.33 (37%) in r²SCAN+rVV10, 0.18 (21%) in optB88-vdW and 0.27 (30%) in RPBE. These are too few for a pass.", "A lower arrangement may exist. A fragment that is no step's reactant has seldom had such a start.", "Of 161 random states and tops on covered faces, a search twice as long from another seed found one lower by over 0.1 eV for 29 (18%), by 1.12 eV at most, and only a higher one for 25. It found one for 1 of the 2 that had none.", "In 14 random cases with no spin in the narrower cells, VASP's r²SCAN+rVV10 gave the saddles' heights over their two ends within 0.008 eV of this program's on average (1.0% of their mean size), and 0.04 eV at worst."], "search": "The learned potential PET-MAD relaxed 112 starts, and then 96 changes to the lowest. Another learned potential relaxed the lowest again, with more starts. DFT relaxed 5 of the proposed structures.", "reaction": "EtCpH(g) → EtCpH*", "its_energy_eV": {"covered": {"rev-vdW-DF2": -1.66, "r²SCAN+rVV10": -1.71, "optB88-vdW": -1.98, "RPBE": -0.2, "range": "1.78 eV, 128% of their mean size (0.32 eV without RPBE)", "signs": "agree"}, "clean": {"rev-vdW-DF2": -1.46, "r²SCAN+rVV10": -1.63, "optB88-vdW": -1.51, "RPBE": -0.21}}, "rise_from_the_clean_face_eV": {"rev-vdW-DF2": -0.2, "r²SCAN+rVV10": -0.09, "optB88-vdW": -0.47, "RPBE": 0.01, "range": "0.48 eV, 249% of their mean size (0.38 eV without RPBE)", "signs": "too near zero to tell"}, "in_rev-vdW-DF2": {"bonded": "C to 1 Si (×2)", "bonded_on_the_clean_face": "C to 1 Si (×2)", "bonds_to_the_slab_Å": {"C8–Si(l)": [1.97], "C13–Si(l)": [1.95]}, "own_bonds_Å": {"C1–C5": 1.53, "C5–C8": 1.54, "C8–C9": 1.5, "C9–C11": 1.35, "C11–C13": 1.5, "C8–C15": 1.56, "C13–C15": 1.56}, "bader_charge_e": -1.14, "bader_charges_e": {"C1": 0.02, "C5": 0.06, "C8": -0.56, "C9": -0.06, "C11": -0.06, "C13": -0.59, "C15": 0.02}, "work_function_eV": {"the_layer_alone": 4.69, "with_it": 4.11}, "structure_Å": "C1 0.00 0.00 5.45; H2 0.48 -0.31 4.51; H3 0.77 -0.04 6.24; H4 -0.77 -0.75 5.69; C5 -0.60 1.40 5.34; H6 0.19 2.12 5.08; H7 -0.99 1.72 6.33; C8 -1.75 1.53 4.33; C9 -2.31 2.92 4.23; H10 -1.67 3.81 4.17; C11 -3.66 2.95 4.19; H12 -4.27 3.85 4.07; C13 -4.24 1.57 4.24; H14 -5.11 1.47 4.91; C15 -3.02 0.71 4.71; H16 -3.03 -0.32 4.32; H17 -3.05 0.64 5.81; Si(l) -1.20 0.98 2.53; Si(l) -4.78 1.02 2.45"}, "doubts": ["Some of these results are doubtful; see the notes after them."], "notes_on_the_results": {"doubts": ["EtCpH* moves distant atoms of the slab or the layer by up to 0.42 Å, so its energy may include a change of the face itself."]}, "run_times": ["a search for a fragment's layers with the learned potential PET-MAD (129 atoms): 3,088 s on 16 vCPUs (AMD EPYC).", "anneals by molecular dynamics, and relaxations with a learned potential, and not DFT (123 atoms): 116 s on one shared H100.", "relaxations with a learned potential, and not DFT, 2 runs (123 to 140 atoms): 1 to 45 s each on one shared H100.", "rev-vdW-DF2 relaxation of a slab in our DFT code, 10 runs (123 to 140 atoms): 83 to 592 s each on 16 vCPUs (AMD EPYC, Intel Xeon).", "rev-vdW-DF2 single point on a slab in our DFT code, with a search for lower electronic states, 4 runs (123 to 140 atoms): 119 to 545 s each on 16 vCPUs (AMD EPYC, Intel Xeon).", "a search for a fragment's poses with the learned potential PET-MAD (140 atoms): 1,599 s on 16 vCPUs (AMD EPYC).", "r²SCAN+rVV10 single point on a slab in our DFT code, with a search for lower electronic states, 2 runs (123 to 140 atoms): 424 to 696 s each on 16 vCPUs (Intel Xeon).", "optB88-vdW single point on a slab in our DFT code, with a search for lower electronic states, 2 runs (123 to 140 atoms): 110 to 198 s each on 16 vCPUs (Intel Xeon).", "RPBE single point on a slab in our DFT code, with a search for lower electronic states, 2 runs (123 to 140 atoms): 114 to 251 s each on 16 vCPUs (Intel Xeon).", "rev-vdW-DF2 force constants of an adsorbate by finite differences in our DFT code, 3 runs (140 atoms): 1,070 to 2,541 s each on 16 vCPUs (Intel Xeon)."]}